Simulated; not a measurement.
{"formula": "V2MnRu5", "space_group": "I4/mmm", "property": "magnetic moments under pressure", "method": {"name": "r²SCAN, from cells of slightly less and more volume with the shape and atoms relaxed, at 0 K", "program": "dft", "known_error": "In our tests of r²SCAN on three strongly magnetic metals, the net moment's fall with pressure was within 12% of the measured one in two of them, but three times too small in YFe₂, and in 29 crystals whose d ln m/d ln V was 1 or more, another meta-GGA found no magnetic order in half, and typically differed by a factor of two in the rest."}, "notes": ["The remaining notes are on the crystal's structure and ground state.", "r²SCAN can give a metal moments that are too large, or that the real one lacks, and can choose the wrong order."], "caution": "The crystal's structure or ground state is in some doubt; see the notes after the results.", "structure": {"cell": {"a": 5.405, "c": 7.356}, "sites": [["V", "4c", 0, 0.5, 0], ["Mn", "2a", 0, 0, 0], ["Ru", "2b", 0, 0, 0.5], ["Ru", "8f", 0.25, 0.25, 0.25]], "relaxed_in": "r²SCAN", "starting_structure": "a calculated one from the Alexandria database"}, "values": {"log_moment_slope_with_log_volume": 5.49, "hydrostatic_bulk_modulus_GPa": 244}, "ground_state": {"method": "r²SCAN", "program": "dft", "energy_above_hull_meV_per_atom": 158, "magnetic_order": "ferrimagnetic", "kind_of_order_is_decided_in_this_method": false}, "notes_on_the_results": {"notes": ["With 2% less and more volume (steps of 0.02 in ln V), and the shape and atoms relaxed, in the same magnetic order, the pressure changes by +5.13 and −4.64 GPa, which is a bulk modulus of 244 GPa. Each 1% of volume changes a by 0.37% and c by 0.26%.", "The integral of the spin density's size, which is 0.71 μB per atom, changes by −10.50% when squeezed and by +11.44% when stretched, so d ln m/d ln V is 5.49. The net moment changes by −0.389 and +0.320 μB per formula unit.", "The remaining notes are on the crystal's structure and ground state.", "The magnetic order is undecided, since the lowest states are too close to rank with confidence."]}, "run_times": {"this_property": ["r²SCAN relaxation in a fixed cell, 7 runs (8 atoms, 10×10×10 k-mesh, spin-polarised, 1 step): 9 to 33 s each on 16 vCPUs, summing to 2.8 min."]}}